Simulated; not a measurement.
{"material": "amorphous Ga₅₂In₃₅W₁₃ oxide", "family": "amorphous oxide semiconductors", "design": {"base": "Ga", "second": "In", "second_percent": 35, "third": "W", "third_percent": 13, "fourth": null, "fourth_percent": 0}, "nominal_atomic_percent": {"Ga": 19.29, "In": 12.99, "O": 62.89, "W": 4.82}, "method": "One cell of this glass, which learned potentials quenched from the melt and DFT then relaxed. One cell's values scatter about the glass's. Springs kept the hot anions from pairing. So fast a quench leaves more disorder than a real glass has, and the composition may really crystallise or unmix. VASP then calculated the cells in r²SCAN+rVV10 at one k-point, without spin. A cell counts as relaxed if no force is over 0.15 eV/Å. A learned potential proposes how the ions follow a strain or a field, and directions in which it slides are pinned. That can leave one cell's modulus a fifth too high. The moduli are Voigt's averages, an upper bound. Neighbours are counted within 1.32 times the cation's usual distance to its three nearest anions, and their means are over the cations. The mean bond length averages each kind of bond's median. The formation energy is from the elements' crystals and molecules, whose runs had their own cutoff and k-meshes, with no correction. The electrons' responses are plain r²SCAN's. The spectrum is of independent electrons on a finer mesh, with the empty bands raised by HSE06's shift. Tauc's line is fitted where α is 30,000 to 200,000 per cm, and no gap is given where it ends well below the cells' lowest transitions. The index is at 633 nm, from ε∞ in a finite field, with that spectrum's dispersion.", "check_against_measurements": {"summary": "Against measurements on dense films and bulk glasses of oxides and oxynitrides, this method's mean error, and its root-mean-square error in a change, were: density 1% low and 5% (45 cases); Young's modulus 18% low and 21% (29 cases); index 1% high and 3% (34 cases); dielectric constant κ 3% low and 37% (76 cases); Tauc gap 13% low and 23% (31 cases, and 1 with no value). Over amorphous materials of all sorts, they were 1% high and 2% for 50 bond lengths, and 1% high and 13% for 53 coordination numbers. No formation energy or thermal conductivity was compared.", "properties": {"density": {"bar": "met", "least_change_taken_as_resolved": "12%"}, "Young's modulus": {"bar": "missed, with an error in a change of 21% (23% among films), against a bar of 11% and 64% for predicting no change", "least_change_taken_as_resolved": "26%"}, "refractive index": {"bar": "missed, with an error in a change of 4.1% among films, against a bar of 3.5% and 19% for predicting no change", "least_change_taken_as_resolved": "7%"}, "dielectric constant κ": {"bar": "missed, with an error in a change of 37% (45% among films), against a bar of 15% and 90% for predicting no change", "least_change_taken_as_resolved": "57%"}, "mean bond length": {"bar": "missed, with an error in a change of 2.7% among films, against a bar of 2% and 22% for predicting no change", "least_change_taken_as_resolved": "4%"}, "mean coordination number": {"bar": "missed, with an error in a change of 13% (15% among films), against a bar of 10% and 69% for predicting no change", "least_change_taken_as_resolved": "17%"}}}, "atoms_in_the_cell": {"Ga": 19, "In": 13, "O": 63, "W": 5}, "density_g_per_cm3": 6.33, "youngs_modulus_gpa": 104.541, "mean_coordination": 5.216, "mean_bond_length_angstrom": 1.99, "formation_energy_ev_per_atom": -1.98, "bulk_modulus_gpa": 92.004, "shear_modulus_gpa": 39.882, "failures": [], "structure_from_the_learned_potential": {"cubic_cell_side_angstrom": 10.831, "positions_angstrom": {"Ga": [[0.679, 0.136, 5.749], [2.944, 2.336, 6.715], [3.978, 5.058, 7.406], [6.223, 1.855, 0.004], [9.052, 1.34, 6.765], [10.223, 5.487, 2.874], [5.43, 4.861, 4.512], [0.921, 8.257, 4.217], [9.634, 5.969, 10.642], [6.713, 10.163, 8.21], [8.814, 9.557, 4.13], [2.598, 4.585, 2.377], [6.177, 10.793, 5.405], [2.846, 1.604, 0.751], [8.063, 4.562, 5.443], [3.848, 2.238, 3.904], [6.465, 6.078, 9.499], [7.892, 10.018, 1.0], [0.475, 0.87, 8.622]], "In": [[6.246, 8.189, 3.338], [4.304, 4.334, 10.465], [6.071, 2.744, 7.433], [3.248, 9.962, 3.255], [7.264, 7.444, 6.669], [7.032, 1.865, 3.107], [1.425, 3.953, 9.6], [3.675, 8.823, 6.106], [8.808, 3.608, 8.931], [2.687, 7.52, 8.86], [0.43, 3.435, 4.908], [6.927, 5.014, 1.866], [3.451, 0.412, 8.865]], "O": [[5.023, 9.559, 4.452], [8.918, 5.673, 6.967], [8.35, 9.988, 9.081], [1.607, 9.004, 2.303], [6.621, 3.037, 1.394], [4.369, 8.013, 10.153], [10.095, 2.997, 0.076], [4.728, 8.99, 1.936], [10.215, 10.572, 7.154], [5.783, 6.207, 3.185], [6.758, 8.855, 0.151], [1.77, 1.72, 9.841], [9.271, 8.095, 7.31], [2.787, 3.693, 7.926], [1.766, 8.151, 10.662], [8.058, 3.182, 6.737], [0.7, 4.737, 6.615], [0.621, 7.429, 8.223], [3.496, 10.602, 0.135], [2.577, 3.606, 0.797], [0.344, 10.035, 9.441], [8.068, 5.259, 9.907], [3.041, 9.397, 7.991], [4.427, 2.215, 10.47], [0.129, 7.187, 2.874], [6.616, 5.699, 5.771], [4.681, 3.941, 6.034], [9.567, 7.814, 10.155], [5.677, 5.703, 0.312], [8.099, 9.002, 2.477], [0.154, 7.093, 5.532], [2.377, 2.558, 4.99], [4.093, 4.008, 3.299], [6.578, 0.48, 1.24], [2.894, 6.375, 1.875], [0.446, 5.986, 0.731], [7.754, 8.235, 4.853], [7.74, 0.245, 4.35], [8.904, 5.569, 1.6], [5.442, 4.679, 8.58], [10.598, 9.709, 4.47], [9.426, 0.151, 0.628], [10.369, 1.654, 5.416], [6.635, 7.573, 8.566], [10.519, 5.015, 9.101], [7.088, 2.389, 9.308], [6.994, 3.865, 3.951], [3.537, 1.126, 2.471], [5.916, 9.39, 6.745], [4.454, 1.422, 7.311], [5.529, 10.646, 9.51], [9.94, 2.042, 8.301], [9.604, 4.701, 4.442], [2.82, 5.559, 9.647], [7.237, 0.725, 6.976], [9.238, 2.127, 2.674], [1.035, 1.372, 1.687], [2.716, 7.997, 4.444], [5.434, 1.53, 4.557], [2.352, 10.505, 5.099], [1.725, 1.019, 7.276], [3.637, 6.806, 7.095], [0.932, 4.379, 3.091]], "W": [[10.18, 1.671, 1.256], [9.821, 8.984, 8.8], [10.647, 6.238, 7.036], [1.5, 7.387, 1.375], [4.996, 9.383, 0.159]]}}, "structure_relaxed_by_dft": {"cubic_cell_side_angstrom": 10.757, "positions_angstrom": {"Ga": [[0.721, 0.126, 5.756], [2.924, 2.347, 6.663], [3.89, 5.03, 7.408], [6.174, 1.769, 10.686], [8.954, 1.246, 6.749], [10.136, 5.435, 2.825], [5.332, 4.84, 4.493], [0.936, 8.188, 4.204], [9.536, 5.958, 10.591], [6.678, 9.769, 8.217], [8.811, 9.515, 4.038], [2.581, 4.577, 2.368], [6.164, 10.711, 5.4], [2.828, 1.583, 0.752], [7.966, 4.476, 5.357], [3.827, 2.204, 3.894], [6.365, 6.193, 9.478], [7.947, 9.907, 0.782], [0.453, 0.913, 8.624]], "In": [[6.272, 8.161, 3.228], [4.303, 4.278, 10.363], [5.994, 2.685, 7.371], [3.254, 9.884, 3.232], [7.228, 7.365, 6.542], [6.964, 1.798, 3.036], [1.361, 3.97, 9.637], [3.704, 8.758, 6.057], [8.701, 3.702, 8.728], [2.651, 7.495, 8.794], [0.388, 3.386, 4.876], [6.827, 4.942, 1.873], [3.43, 0.422, 8.81]], "O": [[5.056, 9.524, 4.351], [8.822, 5.564, 6.908], [8.327, 9.901, 9.173], [1.586, 8.965, 2.305], [6.461, 2.978, 1.347], [4.369, 7.909, 10.027], [10.179, 3.15, 0.088], [4.659, 8.856, 1.913], [10.156, 10.437, 7.18], [5.733, 6.19, 3.183], [6.707, 8.658, 0.181], [1.71, 1.718, 9.849], [9.154, 7.992, 7.325], [2.743, 3.63, 7.956], [1.747, 8.116, 10.591], [7.952, 3.085, 6.632], [0.705, 4.717, 6.565], [0.592, 7.473, 8.165], [3.465, 10.489, 0.144], [2.61, 3.586, 0.801], [0.391, 9.996, 9.446], [7.978, 5.325, 9.78], [3.015, 9.355, 7.924], [4.372, 2.141, 10.302], [0.09, 7.152, 2.848], [6.519, 5.613, 5.767], [4.569, 3.886, 6.022], [9.574, 7.814, 10.201], [5.602, 5.698, 0.345], [8.137, 9.004, 2.365], [0.128, 7.053, 5.515], [2.32, 2.517, 4.939], [4.057, 3.983, 3.295], [6.562, 0.389, 1.143], [2.884, 6.36, 1.867], [0.45, 5.892, 0.732], [7.781, 8.142, 4.738], [7.731, 0.264, 4.33], [8.786, 5.536, 1.585], [5.416, 4.754, 8.522], [10.578, 9.664, 4.477], [9.408, 0.31, 0.589], [10.284, 1.602, 5.417], [6.635, 7.676, 8.481], [10.436, 5.086, 8.982], [7.031, 2.452, 9.213], [6.894, 3.822, 3.884], [3.585, 1.107, 2.436], [5.834, 9.227, 6.643], [4.418, 1.361, 7.215], [5.526, 10.524, 9.44], [9.819, 2.049, 8.268], [9.519, 4.675, 4.406], [2.796, 5.537, 9.575], [7.2, 0.559, 6.997], [9.152, 2.243, 2.646], [1.055, 1.423, 1.8], [2.729, 7.904, 4.423], [5.424, 1.537, 4.563], [2.405, 10.438, 5.093], [1.698, 1.033, 7.26], [3.572, 6.766, 7.022], [0.909, 4.326, 3.06]], "W": [[10.167, 1.795, 1.265], [9.838, 8.919, 8.77], [10.54, 6.192, 7.021], [1.466, 7.349, 1.376], [4.965, 9.283, 0.155]]}}, "run_times": ["melt and quench on the learned potential PET-MAD-S 1.6 (with VASP's single points, to correct its pressure), 6 runs (96 to 100 atoms): 2,846 to 4,047 s each on 16 vCPUs (AMD EPYC, Intel Xeon).", "r²SCAN+rVV10 relaxation in VASP, 6 runs (96 to 100 atoms): 2,800 to 11,835 s each on 16 vCPUs (AMD EPYC, Intel Xeon).", "r²SCAN response to a field in VASP, 4 runs (96 to 100 atoms): 2,089 to 4,163 s each on 16 vCPUs (AMD EPYC, Intel Xeon).", "r²SCAN+rVV10 force constants in VASP, 4 runs (96 to 100 atoms): 1,088 to 1,925 s each on 16 vCPUs (AMD EPYC, Intel Xeon).", "r²SCAN+rVV10 elastic constants in VASP, 6 runs (96 to 100 atoms): 2,641 to 4,323 s each on 16 vCPUs (AMD EPYC, Intel Xeon).", "HSE06 levels in VASP, 4 runs (96 to 100 atoms): 291 to 392 s each on 16 vCPUs (AMD EPYC, Intel Xeon).", "r²SCAN optical spectrum in VASP, 4 runs (96 to 100 atoms): 1,449 to 3,203 s each on 16 vCPUs (AMD EPYC, Intel Xeon)."]}